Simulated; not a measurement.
{"formula": "MgCrIr4Ga2", "space_group": "P4/mmm", "property": "electric field gradients and quadrupole couplings", "method": {"name": "r²SCAN", "program": "dft", "known_error": "These runs use the DFT code's usual PAW data, as the ground state did."}, "notes": ["The gradients are for atoms at rest. Vzz is the tensor's principal value of largest size. A coupling is the size of eQVzz/h, for the isotope's tabulated quadrupole moment Q (Stone, IAEA, INDC(NDS)-0833, 2021). A site's number counts its element's sites in the structure's order.", "Spin–orbit coupling is left out, which can move the gradients at and beside Ir. In our tests it moved some heavy elements' by next to nothing, and Bi's in Bi₂Se₃ by over half.", "The remaining notes are on the crystal's structure and ground state.", "r²SCAN can give a metal moments that are too large, or that the real one lacks, and can choose the wrong order."], "caution": "Some of these results are doubtful; see the notes after them.", "structure": {"cell": {"a": 4.285, "c": 6.04}, "sites": [["Mg", "1a", 0, 0, 0], ["Cr", "1d", 0.5, 0.5, 0.5], ["Ir", "4i", 0, 0.5, 0.2568], ["Ga", "1b", 0, 0, 0.5], ["Ga", "1c", 0.5, 0.5, 0]], "relaxed_in": "r²SCAN", "starting_structure": "a calculated one from the Open Quantum Materials Database"}, "values": {"sites": {"Mg": {"Vzz_1e21_V_per_m2": -0.06, "asymmetry": 0.2, "isotope": "25Mg", "quadrupole_coupling_size_MHz": 0.304, "highest_NQR_line_MHz": 0.09}, "Cr": {"Vzz_1e21_V_per_m2": 0.6, "asymmetry": 0.97, "isotope": "53Cr", "quadrupole_coupling_size_MHz": 2.17, "highest_NQR_line_MHz": 1.24}, "Ir": {"Vzz_1e21_V_per_m2": 2.73, "asymmetry": 0.42, "Vzz_axis": "at right angles to c", "isotope": "191Ir", "quadrupole_coupling_size_MHz": 53.8, "highest_NQR_line_MHz": 27.7}, "Ga1": {"Vzz_1e21_V_per_m2": -0.12, "asymmetry": 0.68, "isotope": "69Ga", "quadrupole_coupling_size_MHz": 0.485, "highest_NQR_line_MHz": 0.26}, "Ga2": {"Vzz_1e21_V_per_m2": -0.11, "asymmetry": 0.27, "isotope": "69Ga", "quadrupole_coupling_size_MHz": 0.456, "highest_NQR_line_MHz": 0.231}}}, "ground_state": {"method": "r²SCAN", "program": "dft", "energy_above_hull_meV_per_atom": 0, "magnetic_order": "antiferromagnetic"}, "notes_on_the_results": {"notes": ["At Ir, a coarser mesh of k-points changes the gradient by 10%.", "By Löwdin's projections in the DFT code, Ir's d orbitals hold 8.18 electrons, and dxy + dx²−y² − (dxz + dyz)/2 − dz² is +0.13, with z along the axis of Vzz. These counts move charge from anions to cations, so they compare only between sites with like neighbours, and to about 0.03 electron. A positive imbalance makes Vzz more positive, but uneven p orbitals, which aren't counted, often outweigh it.", "The gradient at Ir is less sure than the known error says.", "At Mg, Cr, Ga1 and Ga2, a coarser mesh of k-points may change the gradient by up to a quarter, or by 0.04 × 10²¹ V/m² where it is small.", "The gradients are those of the magnetic state, whose order, uneven filling of the orbitals or slight distortion can give a site a gradient or an asymmetry that the structure's symmetry forbids. Where it makes a site's atoms differ, the largest is given. Vzz runs from +2.38 to +2.73 at Ir. An NQR line leaves out the hyperfine field of that order, which would split it.", "Where the asymmetry is near 1, Vzz's sign and axis say little."]}, "run_times": {"this_property": ["r²SCAN single point with electric field gradients (16 atoms, 864 k-points, spin-polarised): 51 s on 16 vCPUs (Intel Xeon).", "r²SCAN single point with electric field gradients on a coarser k-mesh as a check (16 atoms, 384 k-points, spin-polarised): 57 s on 16 vCPUs (Intel Xeon).", "r²SCAN single point (16 atoms, 384 k-points, spin-polarised): 38 s on 16 vCPUs (Intel Xeon).", "Together these used 39 vCPU-minutes."]}}